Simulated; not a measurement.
{"film": "amorphous InGaZnO₄ of low density (4.75 g/cm³)", "defect": "one F in place of an O", "series": "F atoms in place of O in amorphous InGaZnO₄ of low density (4.75 g/cm³), from site to site", "method": "Plane-wave PAW DFT in our DFT code, at the one k-point (¼, ¼, ¼) and at the film's own fixed lattice. r²SCAN found the structures, with the middle of a smooth cutoff at 330 eV in the searches and then at 540 eV. HSE06, DD-PBE0 and HISS are single points at those structures, at 510 eV. DD-PBE0 has 1/ε∞ = 0.337 of exact exchange, by the film's calculated ε∞, and HISS is a double range-separated hybrid. An even number of electrons was relaxed without spin, and then tested for a lower magnetic state in r²SCAN, but not in the hybrids. \"HSE06, relaxed\" is no single point, but has each structure converged again in HSE06. At each charge DFT relaxed starting structures about the site. Where a first round of those gave a form of the wanted sort, with an even number of electrons, a learned potential proposed more. The lowest form of that sort was taken, which needn't be the lowest in the cell. Where hops were searched, it then settled, step by step, into any lower minimum that it reaches with its charge kept, either over less than 0.2 eV or, if that minimum is no hop away, by a way no higher than its lowest hop. The film wasn't annealed about it. At +1 it's the ion F⁻ at the chosen O's site, or within 2.5 Å of it. At −1, r²SCAN searched for a form that traps two further electrons on metals, of which one lies within 4.2 Å of that site or of the ion. Where there is none, or the level (+1/−1) lies over the conduction edge, it's a shallow donor as far as this search shows, and any such trap is at most metastable. Its starts had the ion at or beside its site, so that form and level are for an ion that has had no time to diffuse away. Parting into a neutral vacancy and a distant ion is often lower, and is estimated apart, where both were calculated. That adds the vacancy's formation energy to that of the added ion that is its cell's lowest in r²SCAN, with no interaction or barrier. Charge 0 wasn't searched, since all three traps of one electron that we tested gave it to the band in a larger cell. A formation energy has the Fermi level at the same method's conduction edge, counts F from ½F₂ and O from ½O₂ at rest, and has Kumagai and Oba's correction for a charge's images. A level (q/q′) is the Fermi level at which those charges' lowest forms tie. Unless they say otherwise, levels are counted from the same method's conduction edge in the perfect cell, with its atoms at rest, so a positive one is in the band. The valence edge is that cell's highest filled level, and a level under it means that the holes would rather be in the band. Two charges' forms may lie at different places, and what is calculated from both then includes the energy of that move. The edges are from a 2×2×2 mesh through Γ. Electrons that spread over more than a quarter of the atoms are the band's, and give no value. Atoms' charges and spins, lengths and harmonic wavenumbers are r²SCAN's, the last with all but the defect's own atoms held. A free energy adds the ideal gases, those atoms' modes and an O₂'s spin states, less the chosen O's three modes for each O of the film that those atoms include or replace, and no other change in the film's vibrations or edges. To see whether the glass itself had relaxed, each of r²SCAN's forms was undone and relaxed, which can miss a gain. A form one hop away wasn't, and may include one. It's the end of a hop that was recorded, and others may end lower. In, Ga and Zn count as bonded to O, F or N within 2.65, 2.35 and 2.5 Å, and to Cl within 0.35 more. Two anions are bonded within 2.1 Å, or 2.3 with Cl. A metal's count of O leaves out an added O₂. Its bond to O is broken or made if it passes that length by 0.15 Å on both sides. Coordinates are in Å from the middle of the defect's anions, or from the O that has most of a lone hole, as are a form's distances to the chosen site and to other forms. The film's change leaves out any atom that is added or taken out, with its bonds.", "film's_making": "The film is modelled by 8 cubic, periodic and stoichiometric cells of 168 atoms, with no surface and no hydrogen of their own. A learned potential cooled each from a melt, at 10 K/ps from 1,900 to 700 K, in a swollen box that it then released, which left it less dense, with wider voids. r²SCAN relaxed the cells to zero pressure, though a cube keeps a shear stress of about 1 GPa, and aged them: it put a vacancy (neutral, and +2) or a proton at each O, or a hydride beside each metal atom, relaxed, undid that and relaxed again, and kept any form that was over 0.04 eV lower with no O–O or metal–metal bond. A wider search can still find lower ones. A sputtered or ALD film isn't made so, and its structure may differ.", "known_errors": "At 30 sites of ten such defects in three compositions, r²SCAN's search was repeated with up to twice the starts and other random shakes. Of their 55 forms, 51 kept their energy within 0.05 eV. The other four differed by 0.3 to 0.5 eV (20 to 35% of r²SCAN's mean gap), two each way, so a search can miss a lower form. The two that fell were among the five traps beside F or Cl, so the level (+1/−1) may well be too high, there by 0.15 eV. In cells four times as large, relaxed again in r²SCAN at the lower cutoff and with no new search, 55 formation energies moved by 0.13 eV, and 39 levels by 0.12 (root mean squares; both about 9% of that gap). Those of charged added O, of two holes and of two trapped electrons moved by up to 0.5. At the same structures, 16 r²SCAN levels differed in VASP by 0.04 eV, and 47 formation energies by 0.08 (root mean squares; 3 and 6% of that gap). From each method's conduction edge, 27 two-electron levels of added O, and of N, F or Cl in an O's place, lay on average 0.60 eV higher in r²SCAN than in the RPA with G₀W₀'s edge, and 0.42 higher in HSE06 (20 and 14% of G₀W₀'s gap). DD-PBE0's and HISS's differed from the RPA's by 2 and 4% of it (root mean squares).", "lab_check": "No energy or level of this defect in an amorphous film was compared with a measurement, so those and their trends with composition are unchecked. In crystals, the enthalpies of making ZnF₂ and GaF₃ from their metals' oxides and F₂, with O₂ given off, were compared with measured ones, at 298 K and with r²SCAN's harmonic modes. HSE06's were 2.5% off (0.05 eV for each F; a root mean square), within our bar of 0.2 eV, r²SCAN's and DD-PBE0's 3%, and HISS's 6%. In crystalline In₂O₃ and ZnO, r²SCAN's search found no form that traps further electrons. That agrees with measured films of In₂O₃ and (Mg,Zn)O, in which F is a shallow donor, though most of their F gives no carrier. HSE06's gap of amorphous InGaZnO₄ is 21% under measured ones, and DD-PBE0's and HISS's are 8 to 9% over.", "cell": {"atoms": "In24 Ga24 Zn24 O96", "side_Å": 13.74, "film's_density_g/cm³": 4.75}, "site": "cell 7, site 130 (In2Ga), an O that was chosen at random, apart from its cell's others", "that_O_in_the_perfect_film": {"its_metals_(and_how_many_O_each_has)": "Ga at 1.82 Å (4 O), In at 2.15 Å (5 O), In at 2.16 Å (5 O)", "Bader_charge_e": -1.31, "electron's_potential_energy_over_the_mean_at_O_eV": 0.11, "atoms_within_3.5_Å_of_it_xyz": "O 0.00 0.00 0.00; Ga -0.91 -0.73 1.39; In 0.13 -0.49 -2.09; In 0.90 1.97 -0.10; O 0.73 1.55 -2.13; Zn 1.84 -0.23 2.06; O -2.36 0.46 1.60; O 2.56 1.10 0.85; O 0.13 -0.76 2.95; Ga -1.48 2.07 1.78; O -1.46 -2.45 1.41; O -1.70 -1.53 -2.22; O 0.16 1.95 2.57; O -1.00 3.10 0.30; O 1.06 -2.42 -2.09"}, "cell's_gap_eV": {"r²SCAN": 1.6, "HSE06": 2.69, "DD-PBE0": 4.22, "HISS": 3.55, "HSE06, relaxed": 2.76}, "calculated_static_permittivity_in_the_correction": 8.0, "charges": [{"charge": "+1", "starting_structures": "25", "it_is": "a fluoride ion", "its_anions": [{"atom": "F", "its_metals_(and_how_many_O_each_has)": "Ga at 1.91 Å (3 O), In at 2.36 Å (4 O), In at 2.47 Å (4 O)", "Bader_charge_e": -0.8}], "from_the_chosen_site_Å": 0.14, "film's_change": {"furthest_move": "Ga by 0.22 Å"}, "atoms_within_3.5_Å_xyz": "F 0.00 0.00 0.00; Ga -0.94 -0.65 1.54; In 0.18 -0.40 -2.31; In 0.99 2.25 -0.26; O 0.71 1.59 -2.18; O -2.28 0.61 1.50; Zn 1.92 -0.05 2.04; O 2.52 1.25 0.73; O 0.23 -0.57 2.93; O -1.42 -2.35 1.41; O -1.64 -1.39 -2.27; Ga -1.40 2.22 1.71; O 0.22 2.11 2.52; O -0.91 3.17 0.19; O 1.11 -2.28 -2.20", "its_own_atoms'_wavenumbers_cm⁻¹": [409, 216, 174], "formation_energy_eV": {"r²SCAN": -0.66, "HSE06": -0.47, "DD-PBE0": 0.09, "HISS": -0.21, "HSE06, relaxed": -0.46}, "of_which_the_images'_correction_in_r²SCAN_eV": 0.17, "to_add_for_a_free_energy_eV": {"against": "1 bar of F₂ and 0.2 bar of O₂", "100 °C": -0.07, "250 °C": -0.1}}, {"charge": "−1", "starting_structures": "39, of which 24 shared their charge with a band, or had no bond to hold it", "it_is": "a fluoride ion, with two electrons trapped near it", "its_anions": [{"atom": "F", "its_metals_(and_how_many_O_each_has)": "Ga at 1.87 Å (3 O), In at 2.24 Å (4 O)", "Bader_charge_e": -0.79}], "trapped_electrons": {"of_the_highest_filled_level": "In with 2 O has 51% (and gains 1.11 e)"}, "from_the_chosen_site_Å": 0.17, "film's_change": {"furthest_move": "In by 3.06 Å", "move_over_0.5_Å": "2 In, 4 Zn and 7 O", "bonds_broken": "5 In–O, 1 Ga–O and 4 Zn–O", "bonds_made": "2 In–O and 5 Zn–O"}, "atoms_within_3.5_Å_xyz": "F 0.00 0.00 0.00; Ga -0.78 -0.61 1.58; In -0.12 -0.26 -2.22; O -2.23 0.58 1.50; In 2.73 -0.29 -0.43; O 2.01 -1.64 1.05; O -0.25 1.78 -2.38; O -1.30 -2.33 1.48; O 0.85 -2.28 -1.95; O 0.18 -0.53 3.14; Ga -1.50 2.26 1.78; O -1.85 -1.41 -2.43; Zn 2.07 -0.59 2.68", "its_own_atoms'_wavenumbers_cm⁻¹": [447, 202, 185], "trapped_electrons'_Kohn–Sham_level_from_the_conduction_edge_eV": {"r²SCAN": -0.77, "HSE06": -1.35, "DD-PBE0": -2.63, "HISS": -1.81, "HSE06, relaxed": -1.44}, "formation_energy_eV": {"r²SCAN": -0.15, "HSE06": -0.45, "DD-PBE0": -0.86, "HISS": -0.4, "HSE06, relaxed": -0.52}, "of_which_the_images'_correction_in_r²SCAN_eV": 0.05, "to_add_for_a_free_energy_eV": {"against": "1 bar of F₂ and 0.2 bar of O₂"}}], "between_the_charges'_forms_in_r²SCAN_Å": {"+1 and −1": 0.2}, "levels_from_the_conduction_edge_eV": {"(+1/−1)": {"r²SCAN": 0.26, "HSE06": 0.01, "DD-PBE0": -0.48, "HISS": -0.1, "HSE06, relaxed": -0.03}}, "stablest_of_these_charges_at_the_conduction_edge,_before_any_hop": {"r²SCAN": "+1", "HSE06": "+1", "DD-PBE0": "−1", "HISS": "−1", "HSE06, relaxed": "−1"}, "those_methods_agree_on_it": false, "formation_energy_of_this_site's_bare_vacancy,_before_any_settling_elsewhere,_by_charge_eV": {"+2": {"r²SCAN": 4.02, "HSE06": 4.21, "DD-PBE0": 5.63, "HISS": 5.27, "HSE06, relaxed": 4.25}, "0": {"r²SCAN": 3.81, "HSE06": 3.67, "DD-PBE0": 3.8, "HISS": 4.05, "HSE06, relaxed": 3.67}}, "energy_of_filling_it_from_½F₂,_with_electrons_at_the_conduction_edge_eV": {"from charge 0 to +1": {"r²SCAN": -4.47, "HSE06": -4.14, "DD-PBE0": -3.71, "HISS": -4.25, "HSE06, relaxed": -4.12}, "from charge +2 to +1": {"r²SCAN": -4.68, "HSE06": -4.68, "DD-PBE0": -5.54, "HISS": -5.48, "HSE06, relaxed": -4.7}}, "if_it_parts_into_that_vacancy_and_a_distant_ion": {"added_ions_compared_in_this_cell": 2, "formation_energy_of_the_lowest_at_−1_eV": {"r²SCAN": -3.69, "HSE06": -3.84, "DD-PBE0": -4.57, "HISS": -4.54, "HSE06, relaxed": -3.87}, "its_sum_with_the_neutral_vacancy's_eV": {"r²SCAN": 0.12, "HSE06": -0.17, "DD-PBE0": -0.76, "HISS": -0.49, "HSE06, relaxed": -0.21}, "that_sum_over_the_searched_form_at_−1_eV": {"r²SCAN": 0.27, "HSE06": 0.28, "DD-PBE0": 0.1, "HISS": -0.09, "HSE06, relaxed": 0.31}, "level_(+1/−1)_with_that_sum,_from_the_conduction_edge_eV": {"r²SCAN": 0.39, "HSE06": 0.15, "DD-PBE0": -0.43, "HISS": -0.14, "HSE06, relaxed": 0.13}}, "notes": ["At charge −1, the film doesn't go back once the defect is undone, but in r²SCAN stays 0.96 eV over where it began.", "In r²SCAN and HSE06 it's a shallow donor here, unless the ion can leave its site behind, and this form at −1 is at most metastable."], "note_on_the_runs": "A run of rough relaxations has up to four, with the time of all and the steps of the longest.", "run_times": ["rough r²SCAN relaxations of a search, in our DFT code, 28 runs (168 atoms): 181 to 4,193 s each on 4 vCPUs (AMD EPYC, Intel Xeon).", "relaxations with a learned potential, and not DFT (168 atoms): 7 s on one shared H100.", "r²SCAN relaxation and single point, in our DFT code, 3 runs (168 atoms): 210 to 428 s each on 8 vCPUs (AMD EPYC, Intel Xeon).", "single points in HSE06, DD-PBE0, HISS, with the search for lower states, in our DFT code, 2 runs (168 atoms): 56 to 80 s each on one H100.", "HSE06 relaxation and single point, in our DFT code, 2 runs (168 atoms): 25 to 53 s each on one H100.", "r²SCAN force constants by finite differences, in our DFT code, 3 runs (168 atoms): 261 to 620 s each on 8 vCPUs (AMD EPYC, Intel Xeon).", "the molecule F₂ in each method, with its modes, in our DFT code (2 atoms): 210 s on 8 vCPUs (Intel Xeon).", "the molecule O₂ in each method, in our DFT code (2 atoms): 75 s on one H200.", "rough r²SCAN relaxations of a search, in our DFT code (168 atoms): 10 s on one H200.", "r²SCAN relaxation and single point, in our DFT code (168 atoms): 15 s on one H100.", "single points in HSE06, DD-PBE0, HISS, with the search for lower states, in our DFT code (168 atoms): 43 s on one H200.", "HSE06 relaxation and single point, in our DFT code (168 atoms): 26 s on one H200.", "single points in r²SCAN, HSE06, DD-PBE0, HISS, with the search for lower states, in our DFT code (168 atoms): 132 s on one H200.", "single points in HSE06, with the search for lower states, in our DFT code (168 atoms): 40 s on one H200."]}